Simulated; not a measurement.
{"formula": "K2AuP", "space_group": "Cmcm", "property": "point defect", "of": {"defect": "Ba on K's site"}, "method": {"name": "DD-RSH-CAM supercell at one k-point, with the atoms held where r²SCAN+rVV10 left them after a search in PBEsol, and corrected for its size", "program": "VASP 6.6.1, with our DFT code for the band gap and the permittivities, and pydefect 0.10.1 for the correction", "known_error": "Seventeen donors' levels were 0.19 eV from measured ones on average, but the six deeper than 0.1 eV were 0.4 off and the worst 1.7."}, "notes": ["Charges from +1 to −1 were calculated, in a supercell of 48 atoms whose images lie 9.7 Å apart. There, at one mean-value k-point, away from Γ, VASP relaxed ten defect structures with PBEsol, and then, with r²SCAN+rVV10, the best at each charge that the defect held. A relaxation stops, often at its first step in the second functional, once it is predicted to gain under 4 meV more in the first or 8 meV in the second, and that gain is counted. One that runs out of steps may have up to 50 meV left. The size correction (after Kumagai and Oba) uses a static permittivity of 7.5 to 15.5 by axis.", "Only the nearest neighbours are listed, so longer bonds may be left out.", "A shallow level's depth isn't the hybrid's own, since the model takes its mass and permittivity from the study in r²SCAN.", "The remaining notes are on the crystal's structure and ground state.", "The gap in r²SCAN+rVV10 is typically 20 to 30% too narrow, by our tests."], "caution": "Some of these results are doubtful; see the notes after them.", "values": {"host_band_gap_eV": 1.95, "stable_charges": [1, 0], "transition_levels": [{"charges": "+1/0", "above_valence_band_eV": 1.91, "below_conduction_band_eV": 0.04, "kind": "shallow donor"}]}, "structure": {"cell": {"a": 9.68, "b": 7.396, "c": 6.086}, "sites": [["K", "8g", 0.1716, 0.3541, 0.25], ["Au", "4a", 0, 0, 0], ["P", "4c", 0, 0.7485, 0.25]], "relaxed_in": "r²SCAN+rVV10", "starting_structure": "a measured one from the Crystallography Open Database"}, "ground_state": {"method": "r²SCAN+rVV10", "program": "our DFT code", "energy_above_hull_meV_per_atom": 0, "magnetic_order": "none"}, "notes_on_the_results": {"notes": ["VASP then ran DD-RSH-CAM on two of the defect's structures and on the perfect cell, with the atoms held. Those are the states that were stable in r²SCAN or might become so, and the hybrid hasn't tested any other charge. The valence-band top is the perfect cell's highest level, moved by r²SCAN's step from its k-point to the true top, and the gap of 1.9 eV is DD-RSH-CAM's by our DFT code. These values leave out spin–orbit coupling, which narrows the ground state's gap by 0.10 eV. DD-RSH-CAM's share of exact exchange falls from 100% at short range to 16% at long range, which is the inverse of the crystal's electronic permittivity, and is half way between at 0.4 Å. Where a band edge is made of d levels whose shell isn't full, DD-RSH-CAM's gap can be far too wide: by 1 to 3 eV in the monoxides from MnO to NiO (Liu et al., 2020, J. Phys.: Condens. Matter 32, 015502). In our tests it is 0.7 eV too wide in TiO₂, whose shell is empty, and in LiCoO₂, whose cobalt has no moment, it is 6.5 eV where HSE06 gives 4.2.", "As the Fermi level rises through the gap, the defect's charge goes from +1 to 0. (+1/0) is shallow: no deeper state of its electron was found, and a hydrogen-like model with a calculated band mass of 0.3 free-electron masses binds it by roughly 0.035 eV. No negative state was found to be stable in the gap.", "Counting from the valence-band top, the study from r²SCAN+rVV10's energies, in HSE06's gap of 1.5 eV, has (+1/0) shallow, about 0.035 eV from the conduction-band bottom by a hydrogen-like model.", "At a charge of +1, it has 4 P at 3.20 to 3.42 Å, 4 Au at 3.43 to 3.68 Å and 5 K at 3.50 to 3.89 Å, where K had 4 P at 3.27 to 3.55 Å, 5 K at 3.32 to 3.73 Å and 4 Au at 3.45 to 3.69 Å.", "At a charge of −1 the extra electrons spread widely from each of the search's usual starting structures that settled in PBEsol, whose conduction band lies too low. So four distorted starting structures were relaxed again at a k-point where that band lies 0.50 eV higher. None gave a settled structure with those electrons localised in the gap. A DX centre isn't ruled out."]}, "run_times": {"this_property": ["Our DFT code, r²SCAN DFPT permittivity and Born charges with their ground state (8 atoms, 5×5×5 k-mesh, further k-points of its own for the field's response): 25 s on 16 vCPUs (AMD EPYC).", "Our DFT code, RPA@r²SCAN dielectric matrix at one q-point with its ground state (8 atoms, 4 k-points, 909 empty bands, 150 eV screening cutoff): 13 s on 16 vCPUs (AMD EPYC).", "Our DFT code, DD-RSH-CAM single point (8 atoms, 105 k-points): 39 s on 16 vCPUs (AMD EPYC).", "Our DFT code, DD-RSH-CAM's screened stand-in single point with band energies (8 atoms, 105 k-points, bands at 1 k-point): 71 s on 16 vCPUs (AMD EPYC).", "Our DFT code, r²SCAN single point, 2 runs (8 atoms): 8 s (48 k-points) and 9 s (180 k-points) on 4 vCPUs (AMD EPYC).", "Our DFT code, r²SCAN single point with band energies, 2 runs (8 atoms, 48 k-points): 8 s (bands at 8 k-points) and 9 s (bands at 70 k-points) on 4 vCPUs (AMD EPYC).", "Our DFT code, HSE06 single point with band energies (8 atoms, 105 k-points, bands at 1 k-point): 71 s on 16 vCPUs (AMD EPYC).", "Our DFT code, r²SCAN single point with band energies (8 atoms, 105 k-points, bands at 4 k-points): 8 s on 4 vCPUs (AMD EPYC).", "Our DFT code, r²SCAN DFPT Γ-point phonons, permittivity and Born charges with their ground state (8 atoms, 5×5×5 k-mesh, further k-points of its own for the field's response): 44 s on 16 vCPUs (AMD EPYC).", "pydefect, finite-size charge corrections, 10 runs: 2 to 4 s each on 4 vCPUs, summing to 25 s.", "Its runs, timed or not, include those on the perfect crystal, and the semilocal search for the defect's structures."]}}